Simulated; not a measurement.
{"formula": "Ba6Cd2In", "space_group": "Fmmm", "property": "orbital make-up of the electronic states", "method": {"name": "r²SCAN, with Löwdin's projections of the states", "program": "our DFT code", "known_error": "In our tests on 61 crystals, our DFT code and VASP agreed within 0.05 eV on a centre and 1 point on a share nine times in ten, but another choice of orbitals often changes a share by 10 to 60% of itself, and typically moves a centre by 0.1 eV, or by 0.3 for an early metal's d and 0.7 for a metal's p."}, "notes": ["Our DFT code projects the states on free atoms' orbitals, made orthogonal by Löwdin's method, and our own script averages over energy, so counts and shares are approximate.", "A shell's centre is the mean energy of the middle 80% of its filled states, over all its element's atoms, and its marks are the means around their 10% and 90% points. Its count includes its share of the bonds, so a formally empty shell has one too.", "In our tests against measurement (in arXiv:1505.05245 and arXiv:2007.11150), r²SCAN put the d states of Zn and Cd 1.6 to 3.2 eV too high.", "Energies are from the Fermi level, and states are counted down to −17 eV. A shell may have gaps between its marks, so its centre is a mean and needn't be a level. Weight in a distant band can pull a mark far out, and the centre too.", "Densities of states are of both spins, and are converged to about 5%, except beside narrow peaks and in dips. Those at the Fermi level are averaged over about 0.1 eV, so beside a steep edge they take in its tail.", "The rest of the states lies in shells that aren't named, such as most elements' outer s, or in no orbital, as between the atoms. Most metals' empty p shells aren't projected on, so their neighbours' counts and shares take in part of that weight.", "The empty d shell of Ba is projected on for the shares, and not for the counts.", "The d shell of Ba is wide enough to take in part of the neighbours' states, so its weight at the Fermi level can be too high.", "These states are calculated without spin–orbit coupling, which would split Ba 5p and In 5p."], "structure": {"cell": {"a": 6.082, "b": 15.476, "c": 18.231}, "sites": [["Ba", "8h", 0, 0.3709, 0], ["Ba", "16m", 0, 0.1279, 0.1666], ["Cd", "8i", 0, 0, 0.3334], ["In", "4a", 0, 0, 0]], "relaxed_in": "r²SCAN", "starting_structure": "a calculated one from the Alexandria database"}, "values": {"filled_shells": {"Ba 5p": {"electrons_per_atom": 6.0, "centre_eV": -14.49, "lower_mark_eV": -14.7, "upper_mark_eV": -14.3}, "Cd 4d": {"electrons_per_atom": 10.0, "centre_eV": -8.92, "lower_mark_eV": -9.0, "upper_mark_eV": -8.9}, "In 5s": {"electrons_per_atom": 1.7, "centre_eV": -5.01, "lower_mark_eV": -5.3, "upper_mark_eV": -3.1}, "In 5p": {"electrons_per_atom": 3.4, "centre_eV": -0.9, "lower_mark_eV": -3.6, "upper_mark_eV": -0.3}}, "states_at_the_fermi_level_per_eV_per_atom": 0.83, "mean_states_per_eV_per_atom_in_ranges_from_the_fermi_level": {"−1.5 to 0 eV": 0.9, "−0.3 to 0 eV": 1.05, "0 to 0.3 eV": 0.69, "0 to 1.5 eV": 1.23}, "shares_at_the_fermi_level_percent": {"Ba 5d": 67, "In 5p": 8, "In 5s": 1, "the rest": 24}, "states_at_the_fermi_level_per_eV_per_atom_of_its_element": {"Ba 5d": 0.84, "Cd 4d": 0.009, "In 5s": 0.042, "In 5p": 0.6}}, "ground_state": {"method": "r²SCAN", "program": "our DFT code", "energy_above_hull_meV_per_atom": 6, "magnetic_order": "none"}, "notes_on_the_results": {"notes": ["Within 1.5 eV of the Fermi level the density of states, per eV and atom and averaged over about 0.1 eV, is highest (1.98) at +1.30 eV. Within 1.5 eV of the Fermi level it is lowest (0.46) at the lower end of that range."]}, "run_times": {"this_property": ["Our DFT code, r²SCAN single point with density of states, 2 runs (9 atoms, 7×7×7 k-mesh, 12×12×12 k-mesh for the density of states): 71 to 79 s each on 16 vCPUs (Intel Xeon).", "Of these, the runs added for the analysis of the shells (methods run: r²SCAN) used 21 vCPU-minutes.", "Of these, the runs added for the analysis of the Fermi level (methods run: r²SCAN) used 19 vCPU-minutes.", "A calculation may also rest on runs that weren't added for it."]}}